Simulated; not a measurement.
{"formula": "ZnC4O4·2H2O", "space_group": "C2/c", "property": "vacancy", "of": {"defect": "O vacancy", "site": ["O", "8f", 0.1068, 0.1293, 0.9952], "charge": 0}, "method": {"name": "r²SCAN supercell, relaxed in a fixed cell", "program": "dft", "known_error": "In 25 pure metals the vacancy's energy was 0.3 eV from the measured one on average and up to 1.1 eV off, and O's in twelve oxides 0.8 eV and up to 1.9; no alloy or metallic compound was checked, and of magnetic compounds only two oxides, whose O vacancies were 0.3 and 0.9 eV too high."}, "notes": ["It is in a supercell of 120 atoms that repeats every 10.6 Å.", "In the compound the chemical potential of O is at most its element's, and wherever it is lower, the vacancy costs less by as much.", "Only the neutral defect was calculated, though in a crystal with a gap a charged one may cost less.", "An element's sites are numbered in the order in which the structure lists them.", "The remaining notes are on the crystal's structure and ground state.", "The gap in r²SCAN is typically 20 to 30% too narrow, by our tests."], "values": {"formation_energy_with_its_atom_put_in_its_element_eV": 3.55, "the_same_with_no_atom_moved_eV": 6.75, "element_as": "O₂ molecules", "change_of_net_moment_muB": 0.0}, "structure": {"cell": {"a": 13.133, "b": 7.17, "c": 7.753, "beta": 123.65}, "sites": [["Zn", "4c", 0.25, 0.25, 0], ["H", "8f", 0.0268, 0.1862, 0.941], ["H", "8f", 0.1388, 0.0782, 0.1329], ["C", "8f", 0.0417, 0.3716, 0.3401], ["C", "8f", 0.1397, 0.3817, 0.5564], ["O", "8f", 0.1068, 0.1293, 0.9952], ["O", "8f", 0.1257, 0.2876, 0.6797], ["O", "8f", 0.2301, 0.4824, 0.6057]], "relaxed_in": "r²SCAN", "starting_structure": "a measured one from the Crystallography Open Database"}, "ground_state": {"method": "r²SCAN", "program": "dft", "energy_above_hull_meV_per_atom": 222, "magnetic_order": "none"}, "notes_on_the_results": {"notes": ["Of the sites that DFT relaxed, the cheapest is O1.", "Relaxing moves the nearest atoms: 2 H by 0.58 Å inwards. The distances that shorten by 0.4 Å or more, to under 3.6 Å, are 1 H–H from 1.60 to 0.75 Å, 1 H–O from 3.22 to 2.80 Å, 2 H–O from 3.72 to 3.06 Å, 1 H–O from 3.83 to 3.39 Å, 1 H–O from 4.10 to 3.55 Å, 1 H–H from 3.80 to 3.17 Å and 2 more, which may include new bonds.", "The crystal's gap in r²SCAN is 4.21 eV, and the vacancy leaves no level deep in it, and no free electrons or holes. Its filled levels lie in the valence band or near it, so any electrons that it frees lie that low, which doesn't rule out a deep donor.", "A learned potential (PET-OMat) gave DFT its first guesses, and found no other low minimum by pushing the atoms around this vacancy. From the undistorted crystal, DFT reached the same energy. Also relaxed: O3, 0.72 eV higher (its largest move is Zn's 0.88 Å, its shortest new contact is H–O at 1.84 Å and its highest filled level lies about 1.0 eV above the valence band); O2, 1.27 eV higher (its largest move is H's 0.40 Å and its highest filled level lies about 2.3 eV above the valence band)."]}, "run_times": {"this_property": ["The learned potential PET-OMat, relaxations of a supercell with a vacancy (119 atoms, 3 defect positions): 5.8 min on 16 vCPUs (AMD EPYC).", "r²SCAN relaxation in a fixed cell, 7 runs (4 k-points): from 19 s (120 atoms, 5 steps) to 49 s (119 atoms, 14 steps) on 16 vCPUs (AMD EPYC), summing to 3.9 min.", "r²SCAN single point, 18 runs: from 6 s (30 atoms, 72 k-points) to 38 s (119 atoms, 18 k-points) on 16 vCPUs (AMD EPYC), summing to 6.4 min.", "r²SCAN single point (30 atoms, 16 k-points): 7 s on 4 vCPUs (AMD EPYC).", "Together these used 4.3 vCPU-hours.", "Its runs, timed or not, include those on the perfect crystal, but not any shared ones behind its element's energy."]}}